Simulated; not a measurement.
{"formula": "C12H12CuN2O6", "space_group": "Cc", "property": "band gap and magnetic moments under pressure", "method": {"name": "r²SCAN+rVV10, from cells of slightly less and more volume with the shape and atoms relaxed, at 0 K", "program": "dft", "known_error": "In our tests of r²SCAN on nine mostly stiff crystals without moments, the gap's dE/d ln V was on average 1.0 eV from the measured one and its dE/dP 7 meV per GPa, though a soft crystal's error per GPa can be many times that, and those tests say nothing of a magnet's slopes."}, "notes": ["The remaining notes are on the crystal's structure and ground state.", "r²SCAN binds monovalent Cu in oxides too weakly against divalent Cu and the metal, by about 0.1 eV for each Cu atom in our test against measurement. So it makes Cu₂O unstable against CuO and Cu, though the real one is stable.", "Without a U, the gap in r²SCAN+rVV10 of a compound with moments on an open d shell can be several times too narrow.", "r²SCAN+rVV10 can choose the wrong magnetic order, or give one to a crystal that really has none."], "caution": "Some of these results are doubtful; see the notes after them.", "values": {"gap_slope_with_pressure_meV_per_GPa": -3.3, "gap_slope_with_log_volume_eV": 0.07, "least_direct_gap_slope_with_log_volume_eV": -0.12, "log_moment_slope_with_log_volume": null, "hydrostatic_bulk_modulus_GPa": 22.5}, "structure": {"cell": {"a": 4.819, "b": 25.179, "c": 10.649, "beta": 96.13}, "sites": [["N", "4a", 0, 0.0564, 0], ["N", "4a", 0.1851, 0.3246, 0.2805], ["H", "4a", 0.0426, 0.463, 0.7205], ["H", "4a", 0.2049, 0.3669, 0.784], ["H", "4a", 0.1995, 0.4983, 0.4351], ["H", "4a", 0.2347, 0.2755, 0.8062], ["H", "4a", 0.2943, 0.1363, 0.5688], ["H", "4a", 0.2994, 0.2522, 0.0278], ["H", "4a", 0.3233, 0.105, 0.0742], ["H", "4a", 0.422, 0.1362, 0.4413], ["H", "4a", 0.4071, 0.3731, 0.9067], ["H", "4a", 0.3855, 0.4303, 0.0806], ["H", "4a", 0.405, 0.1908, 0.9094], ["H", "4a", 0.4477, 0.335, 0.1427], ["Cu", "4a", 0.3384, 0.3859, 0.3845], ["C", "4a", 0.0059, 0.2314, 0.1588], ["C", "4a", 0.2079, 0.263, 0.1124], ["C", "4a", 0.2304, 0.0223, 0.662], ["C", "4a", 0.232, 0.0659, 0.0785], ["C", "4a", 0.2916, 0.3093, 0.1756], ["C", "4a", 0.3525, 0.0666, 0.7452], ["C", "4a", 0.354, 0.0276, 0.1599], ["C", "4a", 0.3825, 0.4919, 0.5011], ["C", "4a", 0.3954, 0.2523, 0.7681], ["C", "4a", 0.3984, 0.3179, 0.59], ["C", "4a", 0.4892, 0.4683, 0.0815], ["C", "4a", 0.4902, 0.2057, 0.8262], ["O", "4a", 0.0212, 0.1699, 0.9937], ["O", "4a", 0.1073, 0.4392, 0.2882], ["O", "4a", 0.2029, 0.1057, 0.7632], ["O", "4a", 0.1987, 0.3426, 0.6268], ["O", "4a", 0.2169, 0.3812, 0.8698], ["O", "4a", 0.2513, 0.145, 0.4806]], "relaxed_in": "r²SCAN+rVV10", "starting_structure": "a measured one from the Crystallography Open Database"}, "ground_state": {"method": "r²SCAN+rVV10", "program": "dft", "energy_above_hull_meV_per_atom": 203, "band_gap_eV": 1.85, "magnetic_order": "antiferromagnetic", "kind_of_order_is_decided_in_this_method": false}, "notes_on_the_results": {"notes": ["With 2% less and more volume (steps of 0.02 in ln V), and the shape and atoms relaxed, in the same magnetic order, the pressure changes by +0.47 and −0.43 GPa, which is a bulk modulus of 22.5 GPa. Each 1% of volume changes a by 0.77%, b by 0.16% and c by 0.16%, and the angles too.", "The r²SCAN+rVV10 gap changes by −2 meV when squeezed and by +1 meV when stretched, so dE/d ln V is 0.07 eV and dE/dP is −3.3 meV per GPa.", "The least direct gap changes by +2 meV when squeezed and by −3 meV when stretched, so its dE/d ln V is −0.12 eV and its dE/dP is 5.4 meV per GPa.", "The moments are too weak for a slope, at 0.037 μB per atom. From the squeezed cell to the stretched one, the integral of the spin density's size is 0.037, 0.037 and 0.037 μB per atom.", "A slope of under 1 eV in the volume is within the method's error, so even its sign is unsure.", "The remaining notes are on the crystal's structure and ground state.", "Its volume ends 5% smaller than in the measured structure from which it began.", "The magnetic order is undecided, since the lowest states are too close to rank with confidence.", "The gap depends on the order: in r²SCAN+rVV10 and on the same k-points, another state, with a net moment of 1.0 μB per formula unit, has a gap that is 0.07 eV narrower."]}, "run_times": {"this_property": ["r²SCAN+rVV10 relaxation in a fixed cell, 7 runs (66 atoms, 81 k-points, spin-polarised): from 2.8 min (1 step) to 8.7 min (7 steps) on 16 vCPUs (AMD EPYC), summing to 46 min.", "r²SCAN+rVV10 single point with band energies, 3 runs (66 atoms, 81 k-points, spin-polarised): from 2.5 min to 2.6 min (both of those: bands at 40 k-points) on 16 vCPUs (AMD EPYC), summing to 7.6 min.", "Together these used 14 vCPU-hours."]}}